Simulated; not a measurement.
{"formula": "Mn2Pd2PtCu2", "space_group": "C2/m", "property": "electric field gradients and quadrupole couplings", "method": {"name": "r²SCAN", "program": "our DFT code", "known_error": "These runs use our DFT code's usual PAW data, as the ground state did."}, "notes": ["The gradients are for atoms at rest. Vzz is the tensor's principal value of largest size. A coupling is the size of eQVzz/h, for the isotope's tabulated quadrupole moment Q (Stone, IAEA, INDC(NDS)-0833, 2021).", "Spin–orbit coupling is left out, which can move the gradients at and beside Pt. In our tests it moved some heavy elements' by next to nothing, and Bi's in Bi₂Se₃ by over half.", "We haven't compared a gradient at Pt with measurement, so the known error doesn't cover it.", "The gradients are those of the magnetic state, whose order, uneven filling of the orbitals or slight distortion can give a site a gradient or an asymmetry that the structure's symmetry forbids. Where it makes a site's atoms differ, the largest is given. An NQR line leaves out the hyperfine field of that order, which would split it.", "The remaining notes are on the crystal's structure and ground state.", "r²SCAN can give a metal moments that are too large, or that the real one lacks, and can choose the wrong order."], "caution": "Some of these results are doubtful; see the notes after them.", "structure": {"cell": {"a": 8.291, "b": 3.92, "c": 6.09, "beta": 99.4}, "sites": [["Mn", "4i", 0.2921, 0, 0.8464], ["Pd", "4i", 0.4161, 0, 0.2897], ["Pt", "2a", 0, 0, 0], ["Cu", "4i", 0.1366, 0, 0.4318]], "relaxed_in": "r²SCAN", "starting_structure": "a calculated one from the Alexandria database"}, "values": {"sites": {"Mn": {"Vzz_1e21_V_per_m2": 1.83, "asymmetry": 0.76, "isotope": "55Mn", "quadrupole_coupling_size_MHz": 14.6, "highest_NQR_line_MHz": 4.02}, "Pd": {"Vzz_1e21_V_per_m2": 2.75, "asymmetry": 0.34, "isotope": "105Pd", "quadrupole_coupling_size_MHz": 43.9, "highest_NQR_line_MHz": 12.9}, "Pt": {"Vzz_1e21_V_per_m2": 11.5, "asymmetry": 0.59, "Vzz_axis": "at 49° to its shortest bond (to Mn)"}, "Cu": {"Vzz_1e21_V_per_m2": 0.44, "asymmetry": 0.48, "isotope": "63Cu", "quadrupole_coupling_size_MHz": 2.34, "highest_NQR_line_MHz": 1.21}}}, "ground_state": {"method": "r²SCAN", "program": "our DFT code", "energy_above_hull_meV_per_atom": 66, "magnetic_order": "antiferromagnetic"}, "notes_on_the_results": {"notes": ["By Löwdin's projections in our DFT code, Pt's d orbitals hold 9.21 electrons, and dxy + dx²−y² − (dxz + dyz)/2 − dz² is +0.02, with z along the axis of Vzz. These counts move charge from anions to cations, so they compare only between sites with like neighbours, and to about 0.03 electron. A positive imbalance makes Vzz more positive, but uneven p orbitals, which aren't counted, often outweigh it.", "The gradient at Pd and Pt is what is left of large parts that cancel. In our repeats of gradients over 0.3 × 10²¹ V/m² that passed our other checks, our DFT code's and VASP's sizes differed by over a quarter at 3 of 36 sites of Pd.", "At Mn, Pd and Cu, a coarser mesh of k-points may change the gradient by up to a quarter, or by 0.04 × 10²¹ V/m² where it is small."]}, "run_times": {"this_property": ["Our DFT code, r²SCAN single point with electric field gradients (14 atoms, 960 k-points, spin-polarised): 2.3 min on 16 vCPUs (Intel Xeon).", "Our DFT code, r²SCAN single point with electric field gradients on a coarser k-mesh as a check (14 atoms, 450 k-points, spin-polarised): 2.7 min on 16 vCPUs (Intel Xeon).", "Our DFT code, r²SCAN single point (14 atoms, 480 k-points, spin-polarised): 63 s on 16 vCPUs (AMD EPYC).", "Together these used 97 vCPU-minutes."]}}